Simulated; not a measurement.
{"formula": "Ti4Co2Pt3", "space_group": "P-3m1", "property": "electric field gradients and quadrupole couplings", "method": {"name": "r²SCAN", "program": "dft", "known_error": "These runs use the DFT code's usual PAW data, as the ground state did."}, "notes": ["The gradients are for atoms at rest. Vzz is the tensor's principal value of largest size. A coupling is the size of eQVzz/h, for the isotope's tabulated quadrupole moment Q (Stone, IAEA, INDC(NDS)-0833, 2021). A site's number counts its element's sites in the structure's order.", "Spin–orbit coupling is left out, which can move the gradients at and beside Pt. In our tests it moved some heavy elements' by next to nothing, and Bi's in Bi₂Se₃ by over half.", "The gradients are those of the magnetic state, whose order, uneven filling of the orbitals or slight distortion can give a site a gradient or an asymmetry that the structure's symmetry forbids. Where it makes a site's atoms differ, the largest is given. An NQR line leaves out the hyperfine field of that order, which would split it.", "The remaining notes are on the crystal's structure and ground state.", "r²SCAN puts the magnetic metals Cr, Fe and Co too low in energy beside many of their compounds, so one that has been made can seem unstable, most of all where that element is among its competing phases.", "r²SCAN can give a metal moments that are too large, or that the real one lacks, and can choose the wrong order."], "caution": "Some of these results are doubtful; see the notes after them.", "values": {"sites": {"Ti1": {"Vzz_1e21_V_per_m2": 2.53, "asymmetry": 0.0, "isotope": "49Ti", "quadrupole_coupling_size_MHz": 15.1, "highest_NQR_line_MHz": 3.24}, "Ti2": {"Vzz_1e21_V_per_m2": -2.79, "asymmetry": 0.0, "isotope": "49Ti", "quadrupole_coupling_size_MHz": 16.7, "highest_NQR_line_MHz": 3.58}, "Co": {"Vzz_1e21_V_per_m2": -0.71, "asymmetry": 0.0, "isotope": "59Co", "quadrupole_coupling_size_MHz": 7.24, "highest_NQR_line_MHz": 1.55}, "Pt1": {"Vzz_1e21_V_per_m2": -2.96, "asymmetry": 0.0, "Vzz_axis": "along c (towards a neighbouring Ti)"}, "Pt2": {"Vzz_1e21_V_per_m2": 8.93, "asymmetry": 0.0, "Vzz_axis": "along c (towards a neighbouring Ti)"}}}, "structure": {"cell": {"a": 4.358, "c": 8.125}, "sites": [["Ti", "2c", 0, 0, 0.3373], ["Ti", "2d", "1/3", "2/3", 0.1101], ["Co", "2d", "1/3", "2/3", 0.7842], ["Pt", "1a", 0, 0, 0], ["Pt", "2d", "1/3", "2/3", 0.4147]], "relaxed_in": "r²SCAN", "starting_structure": "a calculated one from the Alexandria database"}, "ground_state": {"method": "r²SCAN", "program": "dft", "energy_above_hull_meV_per_atom": 75, "magnetic_order": "ferromagnetic"}, "notes_on_the_results": {"notes": ["By Löwdin's projections in the DFT code, Pt1's d orbitals hold 8.84 electrons, and dxy + dx²−y² − (dxz + dyz)/2 − dz² is −0.03, with z along the axis of Vzz; Pt2's d orbitals hold 8.86 electrons, and dxy + dx²−y² − (dxz + dyz)/2 − dz² is +0.06, with z along the axis of Vzz. These counts move charge from anions to cations, so they compare only between sites with like neighbours, and to about 0.03 electron. A positive imbalance makes Vzz more positive, but uneven p orbitals, which aren't counted, often outweigh it.", "The gradient at Pt1 and Pt2 is what is left of large parts that cancel.", "At Ti1, Ti2 and Co, a coarser mesh of k-points may change the gradient by up to a quarter, or by 0.04 × 10²¹ V/m² where it is small.", "We haven't compared a gradient at Pt1 and Pt2 with measurement, so the known error doesn't cover it.", "The remaining notes are on the crystal's structure and ground state.", "The crystal's relaxation moved far from the starting structure.", "The crystal's relaxation began in space group C2/m with 9 atoms in the primitive cell, and ended within 0.03 Å of the higher symmetry of space group P-3m1."]}, "run_times": {"this_property": ["r²SCAN single point with electric field gradients (9 atoms, 2,880 k-points, spin-polarised): 2.9 min on 16 vCPUs (Intel Xeon).", "r²SCAN single point with electric field gradients on a coarser k-mesh as a check (9 atoms, 1,350 k-points, spin-polarised): 91 s on 16 vCPUs (Intel Xeon).", "r²SCAN single point (9 atoms, 720 k-points, spin-polarised): 68 s on 16 vCPUs (AMD EPYC).", "Together these used 89 vCPU-minutes."]}}